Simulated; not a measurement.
{"formula": "Co2FeGa", "space_group": "Fm-3m", "property": "relaxed structure and formation energy", "method": {"name": "r²SCAN", "program": "dft", "known_error": "On magnetic metals in our tests, it missed measured formation enthalpies by 0.08 eV per atom and volumes by 2% on average."}, "notes": ["A learned potential took the relaxation's first steps, and DFT finished it. No distortion of lower symmetry was looked for, except any that an order of spins or orbitals brings, so the crystal may be unstable against one.", "The hull is built from a list of measured and predicted phases of these elements, in the same method. Most of those were relaxed by a learned potential and then loosely by DFT, which in a few left the potential's cell as it was.", "In our tests the cohesive energies of 22 transition metals missed by 0.4 eV per atom on average, and a compound carries its elements' errors in proportion.", "The states at the Fermi level are averaged over about 0.1 eV.", "Our list of phases has no other structure of this formula, so none was compared.", "r²SCAN puts the magnetic metals Cr, Fe and Co too low in energy beside many of their compounds, so one that has been made can seem unstable, most of all where that element is among its competing phases. In our tests, the formation energies of CoSb, Co₂P, Zr₂Co, HfCo₂, FeGe, FeSi and Cr₃Si lay about 0.1 to 0.2 eV per atom above measured ones, but those of Pt's alloys with Cr or Fe (CrPt₃, FePt, FePt₃ and Fe₃Pt) lay about as far below.", "r²SCAN can give a metal moments that are too large, or that the real one lacks, and can choose the wrong order."], "structure": {"cell": {"a": 5.671}, "sites": [["Co", "8c", 0.25, 0.25, 0.25], ["Fe", "4a", 0, 0, 0], ["Ga", "4b", 0.5, 0.5, 0.5]], "relaxed_in": "r²SCAN", "before_relaxation": {"source": "a measured one from the Crystallography Open Database", "space_group": "Fm-3m", "cell": {"a": 5.737}, "sites": [["Co", "8c", 0.25, 0.25, 0.25], ["Fe", "4a", 0, 0, 0], ["Ga", "4b", 0.5, 0.5, 0.5]]}}, "values": {"formation_energy_eV_per_atom": -0.252, "energy_above_hull_meV_per_atom": 0, "cohesive_energy_eV_per_atom": 4.49, "band_gap_eV": 0.0, "states_at_fermi_level_per_eV_per_atom": 0.34, "unenhanced_sommerfeld_coefficient_mJ_per_K2_per_mol_of_atoms": 0.81, "density_g_per_cm3": 8.86, "volume_Å3_per_atom": 11.4, "magnetic_order": "ferromagnetic", "kind_of_order_is_decided_in_this_method": true, "net_moment_μB_per_formula_unit": 5.16, "dimensions_of_bonding": 3, "is_polar": false, "nearest_neighbours_Å": {"Co–Fe": 2.46, "Co–Ga": 2.46}, "neighbours": {"Co": "4 Fe at 2.46 Å, 4 Ga at 2.46 Å and 6 Co at 2.84 Å", "Fe": "8 Co at 2.46 Å and 6 Ga at 2.84 Å", "Ga": "8 Co at 2.46 Å and 6 Fe at 2.84 Å"}, "lowest_mixture_of_other_formulas": [{"formula": "Fe3Co8Ga5", "space_group": "R-3m", "share_of_atoms": 0.571, "formation_energy_eV_per_atom": -0.229, "structure_is_by_analogy": true}, {"formula": "Fe2Co3Ga", "space_group": "P-3m1", "share_of_atoms": 0.429, "formation_energy_eV_per_atom": -0.25, "structure_is_from": "Alexandria"}], "energy_above_that_mixture_meV_per_atom": -14}, "measured": ["Measured at an unlisted temperature: a = 5.737 Å (Buschow et al., Journal of Magnetism and Magnetic Materials 38, 1, 1983; COD 1524168). The relaxed volume is 3.4% smaller.", "The measured enthalpy of formation is −0.267 ± 0.027 eV per atom, at 298 K, by direct synthesis calorimetry, taken here to be of the form with space group Fm-3m (Yin et al., 2013).", "The measured net moment is 5.04 μB per formula unit (quoted by Kandpal et al., arXiv:cond-mat/0611179, 2006).", "The measured Curie temperature is 1093 K (quoted by Gonçalves et al., arXiv:1612.07071, 2016).", "A measured enthalpy of formation is usually for about 298 K, and from the elements in their standard states. It includes zero-point motion and the heat that the compound and its elements take up from 0 K, which a calculated formation energy leaves out.", "A measured moment includes the orbital part, which a calculation without spin–orbit coupling leaves out.", "Measured: band gap 0 eV (metallic, no gap).", "Measured: formation enthalpy -103.2 kJ/mol (powder, 298 K, high-temperature direct synthesis calorimetry).", "Measured: formation enthalpy -103 kJ/mol, or -0.267 eV per atom (give or take 0.027, at 298 K, by direct synthesis calorimetry).", "Measured: formation enthalpy -103 kJ/mol (give or take 0.027, at 298 K, by direct synthesis calorimetry).", "Measured: saturation moment per atom 1.26 μB.", "Measured: saturation moment per atom 1.29 μB (at 4.2 or 5 K).", "Measured: volume 11.80 Å³/atom (diffraction)."], "notes_on_the_results": {"notes": ["The formation energy is relative to ferromagnetic fcc Co (lower in r²SCAN than its usual form), ferromagnetic bcc Fe and α-Ga.", "The relaxed crystal is itself among the listed phases, one from the Materials Project, and the Materials Project or the COD lists a sample in its space group."]}, "run_times": {"relaxation_and_ground_state": ["r²SCAN single point, 10 runs: from 4 s (4 atoms, 1,024 k-points, light settings) to 3.8 min (8 atoms, 512 k-points, spin-polarised, light settings) on 4 vCPUs, summing to 8.5 min.", "r²SCAN single point, 2 runs (16 atoms, spin-polarised): 38 s (490 k-points) and 47 s (256 k-points, light settings) on 16 vCPUs.", "r²SCAN relaxation (4 atoms, 9×9×9 k-mesh, spin-polarised, 4 steps): 44 s on 4 vCPUs (Intel Xeon).", "r²SCAN relaxation, 4 runs (spin-polarised): from 12 s (4 atoms, 17×17×17 k-mesh, 4 steps) to 4.9 min (16 atoms, 210 k-points, 8 steps) on 16 vCPUs, summing to 7.0 min.", "r²SCAN single point with band energies, 2 runs (4 atoms, 17×17×17 k-mesh, spin-polarised): 26 s (bands at 5 k-points) and 31 s (bands at 145 k-points) on 4 vCPUs (AMD EPYC).", "Together these used 2.9 vCPU-hours."]}}